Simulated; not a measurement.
{"formula": "La5Rh2Sn", "space_group": "I4/mcm", "property": "magnetic moments under pressure", "method": {"name": "r²SCAN, from cells of slightly less and more volume with the shape and atoms relaxed, at 0 K", "program": "dft", "known_error": "In our tests of r²SCAN on three strongly magnetic metals, the net moment's fall with pressure was within 12% of the measured one in two of them, but three times too small in YFe₂, and in 29 crystals whose d ln m/d ln V was 1 or more, another meta-GGA found no magnetic order in half, and typically differed by a factor of two in the rest."}, "notes": ["The values leave out spin–orbit coupling."], "caution": "Some of these results are doubtful; see the notes after them.", "values": {"log_moment_slope_with_log_volume": 1.82, "hydrostatic_bulk_modulus_GPa": 49.3}, "structure": {"cell": {"a": 8.135, "c": 14.093}, "sites": [["La", "4c", 0, 0, 0], ["La", "16l", 0.1603, 0.6603, 0.1345], ["Rh", "8h", 0.3584, 0.8584, 0], ["Sn", "4a", 0, 0, 0.25]], "relaxed_in": "r²SCAN", "starting_structure": "a calculated one from the Alexandria database"}, "ground_state": {"method": "r²SCAN", "program": "dft", "energy_above_hull_meV_per_atom": 22, "magnetic_order": "ferromagnetic"}, "notes_on_the_results": {"notes": ["With 2% less and more volume (steps of 0.02 in ln V), and the shape and atoms relaxed, in the same magnetic order, the pressure changes by +1.02 and −0.95 GPa, which is a bulk modulus of 49.3 GPa. Each 1% of volume changes a by 0.27% and c by 0.46%.", "The integral of the spin density's size, which is 0.14 μB per atom, changes by −4.25% when squeezed and by +3.05% when stretched, so d ln m/d ln V is 1.82. The net moment changes by −0.046 and +0.036 μB per formula unit.", "Its elastic constants didn't settle whether the structure is mechanically stable, and these results are for it with its symmetry kept.", "The remaining notes are on the crystal's structure and ground state.", "DFT often gives a metal weak moments that the real one lacks, so this one's may not be real."]}, "run_times": {"this_property": ["r²SCAN relaxation in a fixed cell, 5 runs (16 atoms, 200 k-points, spin-polarised): from 67 s (2 steps) to 3.1 min (4 steps) on 16 vCPUs (Intel Xeon), summing to 10 min."]}}